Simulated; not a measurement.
{"property": "core-level binding energies and their shifts (XPS)", "surface": "bare monoclinic HfO₂(-111)", "species": "AcOH (acetic acid), after a reaction on the surface. It is split into C2H3O2 (bonded to the surface's Hf) and H (bonded to the surface's O). Within the adsorbate 1 O–H bond opened.", "structure_from": "r²SCAN+rVV10 in our DFT code relaxed it, after a search with a learned potential. That search was for the whole adsorbate and met this product on the way, so other products may lie lower, and the barrier to it wasn't calculated. In that functional it lies at -2.98 eV from the clean slab and the free adsorbate.", "series": ["Core levels of the products of the adsorption of the carboxylic acids, RCOOH, on bare monoclinic HfO₂(-111), changing the group R", "Core levels of the products of the adsorption of AcOH on bare oxides, changing the oxide", "Core levels of the products of the adsorption of AcOH on bare HfO₂, changing its form and face", "Core levels of the products of the adsorption of AcOH on monoclinic HfO₂(-111), changing how the surface is ended"], "slab": "The slab was cut from the bulk crystal, with 3 trilayers, of which the lowest is held. Its back is bare and relaxed. Here its cell has 74 O, 36 Hf, 2 C and 4 H in all, on 1.31 nm², which makes 0.76 of the added species per nm².", "definition": "A binding energy is the energy that takes one electron out of that atom's core shell, with the other electrons relaxed and the nuclei held, as in the main line of an X-ray photoelectron spectrum (XPS). It counts from the clean face's vacuum level, with the substrate's own lines held where they are on the clean face, as spectra are aligned in practice. A measured spectrum counts from the sample's Fermi level, and so lies several eV lower, so it's the distances between the lines here, the substrate's included, that compare with one. A shift is this line less the other, so that a positive one is a higher binding energy. Its initial-state part is the change in the depth of the shell's Kohn–Sham level without a hole, and its final-state part is the rest, which is negative where the hole is better screened. Satellites, multiplets and vibrations are left out.", "method": "Plane-wave PAW DFT in VASP 6.6.1, in r²SCAN, HSE06 and PBEsol, all on that one structure, with a cutoff of 450 eV, real-space projectors, Gaussian smearing of 0.05 eV, the Γ point, and the Coulomb kernel cut off across the vacuum. The PAW files are O, Hf_sv_GW, C and H. Each energy is the difference of two self-consistent total energies, with and without the hole (ΔSCF). The hole is spherical and has no spin, and the rest of the core is frozen. The runs have no spin. The electron leaves the slab. Our own classical correction turns the thin slab, with a hole in every cell, into a thick solid with one hole. It treats the hole as a charge in a layered dielectric (after Komsa and Pasquarello, Phys. Rev. Lett. 110, 095505, 2013), whose permittivity is the slab's own answer to a field in r²SCAN. With a hole the bands' fillings are held, with few or no empty bands, so VASP's warnings of too few bands and of their order are expected. The energy is minimised until a step gains under 3 meV, or for at most 16 steps (twice, if those still gain over 30), in PBEsol from the ground state's orbitals, and then in each other functional from the last one's. That aims at the state which grows out of the ground state, though where the hole pulls an empty level down, electrons can drift into it. Charges are Bader's, from critic2, and count the hole's own. They're only a rough guide to a shift, since a hole makes its atom's basin swell, and the border between two atoms of one element moves easily. So a species' gain of Bader electrons overstates what the hole draws from the slab, most of all where its atom is bonded to the surface. A bond here is a distance within about 0.4 Å of the sum of two covalent radii.", "scale": "The calculation gives only differences, so each functional is made to match one measured line of each element, which no shift depends on: O 1s at 539.9 eV in H2O gas (as given by Ozaki et al., 2016); C 1s at 290.84 eV in CH4 gas (as given by Wang and Chong, 2025); Hf 4f7/2 at 14.2 eV from the Fermi level in hafnium (as given by the X-Ray Data Booklet), with HSE06 made to match r²SCAN on HfCl4 gas instead. ", "known_errors": "Our lab check was on OH, water and small molecules on oxides, half of them on TiO₂. r²SCAN missed 14 measured shifts between two lines of one element in one sample by 0.30 eV on average, or 11% of their mean size (HSE06 by 0.31 eV and PBEsol by 0.29 eV), and by 1.1 at most, and had the right sign in 14 of the 14 of 0.2 eV or more. It missed 4 distances between lines of unlike elements by 0.34 eV on average, or 0.16% (HSE06 by 0.26 eV and PBEsol by 0.53 eV), and by 0.5 at most. That met our own marks. It had no case like this one, with such a species on this sort of substrate, so these values' errors may be larger. A transition metal's own line in a compound is less sure: r²SCAN missed 6 measured shifts of Ti, Cr, Fe and Co between gases by 0.45 eV on average, or 18% (HSE06 by 0.30 eV). The scale of Hf is set in a metallic crystal, and carries over to other materials less well. On such scales r²SCAN's binding energies of gases were off from measurements by -0.1 to +0.1 eV for Sn, -1.2 to -0.3 eV for Ti, -1.1 to -0.3 eV for Cr, +0.3 to +0.4 eV for Fe and +0.2 to +0.9 eV for Co (at most 0.3%), and no other element was tested. A distance between such a line and another element's has that error too, and shifts between like compounds should be surer. On the molecules by which we chose the PAW files, r²SCAN's shifts differed on average from those of all-electron PySCF, whose whole core relaxes, by 0.03 eV for O (2%; 8 molecules; 0.05 eV in the final-state part alone), 0.05 eV for C (1%; 10 molecules; 0.03 eV in the final-state part alone) and 0.04 eV for Hf (2%; 3 molecules; 0.25 eV in the final-state part alone). In tests on a few insulators and semiconductors, a line moved by 0.03 eV on average and 0.16 at most with the holes twice as far apart, at the same coverage (21 holes, in PBEsol); by 0.03 eV on average and 0.10 at most with a thicker slab (9 holes, in PBEsol); by 0.01 eV on average and 0.08 at most with a finer k-mesh (15 holes, in PBEsol); by 0.03 eV on average and 0.13 at most with a cutoff of 600 eV and exact projectors (9 holes, in r²SCAN). Between our thin slabs of one compound, the distance of the substrate's own lines from each other varies by up to about 0.4 eV (0.7 in SrTiO₃). No shift of a surface species from a free molecule was checked against measurements, and such a one also has the error of the face's vacuum level. The lines are for this coverage, and include the field of the species in the other cells. In three PBEsol tests outside metals, a quarter of the coverage moved a line by 0.14 to 0.37 eV, or 14 to 27% of the species' change to the vacuum level. A line also depends on its structure: bonds 0.02 Å shorter moved one molecule's Hf 4f by 0.22 eV.", "substrate": {"about": "Its own lines are of a hole on one atom near the clean slab's middle, which is only 4 Å under its outermost atoms, moved by their initial-state shifts to the mean of that element's atoms there.", "binding_energy_eV": {"Hf 4f7/2": {"r²SCAN": 21.57, "HSE06": 21.54, "PBEsol": 21.24}, "O 1s": {"r²SCAN": 535.48, "HSE06": 535.48, "PBEsol": 535.65}}, "standard_deviation_of_those_atoms'_levels_in_r²SCAN_eV": {"Hf": 0.1, "O": 0.33}, "electronic_permittivity_in_the_slab's_middle_in_r²SCAN": 4.5, "change_of_the_vacuum_level_from_the_clean_face's_in_r²SCAN_eV": -0.53}, "lines": [{"line": "O 1s", "atom": "O1", "which_is": "O in C2H3O2, bonded to C, and to Hf of the surface", "atoms_like_it_with_itself": 2, "bond_lengths_ang": {"C": [1.26], "surface Hf": [2.16]}, "height_over_the_clean_face's_outermost_heavy_atom_ang": 0.9, "binding_energy_eV": {"r²SCAN": 537.28, "HSE06": 537.25, "PBEsol": 537.33}, "shifts": [{"from": "the substrate's own line", "eV": {"r²SCAN": 1.79, "HSE06": 1.77, "PBEsol": 1.68}, "initial-state_part_in_r²SCAN_eV": 0.66, "final-state_part_in_r²SCAN_eV": 1.13}, {"from": "free AcOH's O bonded to C", "eV": {"r²SCAN": -0.91, "HSE06": -0.94, "PBEsol": -0.93}, "initial-state_part_in_r²SCAN_eV": 0.93, "final-state_part_in_r²SCAN_eV": -1.84}], "in_r²SCAN": {"bader_charge_without_and_with_the_hole_e": [-1.25, -0.72], "species'_gain_of_bader_electrons_with_the_hole": 0.21, "range_of_the_like_atoms'_initial-state_shifts_from_this_one_eV": [0.0, 0.12], "correction_for_the_hole's_images_already_included_eV": 2.51}}, {"line": "C 1s", "atom": "C2", "which_is": "C in C2H3O2, bonded to 2 O and C", "atoms_like_it_with_itself": 1, "bond_lengths_ang": {"O": [1.26, 1.28], "C": [1.49]}, "height_over_the_clean_face's_outermost_heavy_atom_ang": 1.3, "doubt": "Its energy was slow to settle, probably as electrons drifted into a level that the hole pulls down. So every functional's value may include some or all of that transfer, and a measured line may be split, or lie higher. ", "binding_energy_eV": {"r²SCAN": 293.99, "HSE06": 294.3, "PBEsol": 293.83}, "shifts": [{"from": "free AcOH's C bonded to 2 O and C", "eV": {"r²SCAN": -1.27, "HSE06": -1.17, "PBEsol": -1.34}, "initial-state_part_in_r²SCAN_eV": 0.74, "final-state_part_in_r²SCAN_eV": -2.01}], "in_r²SCAN": {"bader_charge_without_and_with_the_hole_e": [1.65, 0.48], "species'_gain_of_bader_electrons_with_the_hole": 0.3, "correction_for_the_hole's_images_already_included_eV": 2.51}}, {"line": "C 1s", "atom": "C3", "which_is": "C in C2H3O2, bonded to 3 H and C", "atoms_like_it_with_itself": 1, "bond_lengths_ang": {"H": [1.09, 1.09, 1.09], "C": [1.49]}, "height_over_the_clean_face's_outermost_heavy_atom_ang": 2.6, "binding_energy_eV": {"r²SCAN": 290.52, "HSE06": 290.56, "PBEsol": 290.48}, "shifts": [{"from": "free AcOH's C bonded to 3 H and C", "eV": {"r²SCAN": -1.06, "HSE06": -1.05, "PBEsol": -1.08}, "initial-state_part_in_r²SCAN_eV": 0.16, "final-state_part_in_r²SCAN_eV": -1.22}], "in_r²SCAN": {"bader_charge_without_and_with_the_hole_e": [-0.01, -1.12], "species'_gain_of_bader_electrons_with_the_hole": 0.15, "correction_for_the_hole's_images_already_included_eV": 2.8}}, {"line": "Hf 4f7/2", "atom": "Hf4", "which_is": "surface Hf bonded to 6 O, and to O of the species", "atoms_like_it_with_itself": 2, "bond_lengths_ang": {"O": [2.06, 2.12, 2.15, 2.17, 2.17, 2.21], "species O": [2.16]}, "height_over_the_clean_face's_outermost_heavy_atom_ang": -1.4, "binding_energy_eV": {"r²SCAN": 21.56, "HSE06": 21.54, "PBEsol": 21.22}, "shifts": [{"from": "the substrate's own line", "eV": {"r²SCAN": -0.01, "HSE06": 0.01, "PBEsol": -0.02}, "initial-state_part_in_r²SCAN_eV": -0.1, "final-state_part_in_r²SCAN_eV": 0.09}], "in_r²SCAN": {"bader_charge_without_and_with_the_hole_e": [2.65, 2.79], "range_of_the_like_atoms'_initial-state_shifts_from_this_one_eV": [0.0, 0.19], "correction_for_the_hole's_images_already_included_eV": 2.21}}, {"line": "O 1s", "atom": "O5", "which_is": "surface O bonded to H and 2 Hf", "atoms_like_it_with_itself": 1, "bond_lengths_ang": {"H": [0.96], "Hf": [2.16, 2.2]}, "height_over_the_clean_face's_outermost_heavy_atom_ang": 0.1, "binding_energy_eV": {"r²SCAN": 537.23, "HSE06": 537.24, "PBEsol": 537.25}, "shifts": [{"from": "the substrate's own line", "eV": {"r²SCAN": 1.75, "HSE06": 1.75, "PBEsol": 1.6}, "initial-state_part_in_r²SCAN_eV": 0.52, "final-state_part_in_r²SCAN_eV": 1.23}], "in_r²SCAN": {"bader_charge_without_and_with_the_hole_e": [-1.29, -0.81], "correction_for_the_hole's_images_already_included_eV": 2.32}}], "agreement_of_the_functionals": {"shifts_whose_sign_they_agree_on": 5, "shifts_whose_sign_they_disagree_on": 0, "other_shifts_within_0.1_eV_of_zero_in_one_or_more": 1, "their_mean_span": "0.09 eV, or 8% of the shifts' mean size"}, "clean_face's_top_atoms'_binding_energies_in_r²SCAN_eV": ["O bonded to 2 Hf, 0.0 Å deep: 534.35", "Hf bonded to 6 O, 1.4 Å deep: 21.67", "O bonded to 3 Hf, 0.5 Å deep: 535.17", "Hf bonded to 7 O, 1.4 Å deep: 21.33", "O bonded to 4 Hf, 2.2 Å deep: 535.37", "O bonded to 3 Hf, 1.0 Å deep: 535.04", "O bonded to 3 Hf, 2.5 Å deep: 535.28"], "structure": {"about": "In Å, with z along the outward normal. The atoms with lines are numbered, and the rest of the species and the slab's nearest atoms follow.", "cell_ang": [[11.87, 0.0, 0.0], [-4.945, 11.033, 0.0], [0.0, 0.0, 23.0]], "atoms": ["O1 0.00 0.00 0.00", "C2 1.19 -0.04 0.40", "C3 1.52 0.64 1.69", "Hf4 2.30 -1.28 -2.27", "O5 0.66 -4.38 -0.83", "O 2.15 -0.58 -0.23", "H 2.39 0.19 2.17", "H 0.66 0.65 2.36", "H 1.76 1.68 1.43", "H 1.16 -3.86 -0.19", "O 0.36 -1.91 -2.01", "O 3.55 0.25 -3.05", "O 2.71 -3.31 -2.84", "Hf -0.82 -0.08 -2.00", "Hf -0.97 -3.48 -1.91", "O 1.11 0.52 -2.47", "O 4.30 -1.77 -1.56", "Hf 1.81 -5.27 -2.48", "O 1.94 -1.40 -4.44", "O 0.04 -4.38 -3.37", "O 1.29 2.87 -0.94", "O 0.55 -6.83 -2.02", "O -1.44 2.06 -1.49", "O -2.08 -5.36 -1.45", "O -2.05 -1.70 -1.38", "O 3.56 -5.30 -1.37", "Hf 3.07 -3.20 -4.94", "Hf 3.23 0.20 -5.18", "Hf 2.39 2.13 -2.41", "Hf 5.38 0.16 -1.82", "Hf 4.79 -3.75 -2.09", "O 4.36 -1.65 -5.10", "O 4.24 2.06 -1.39"]}, "run_times": ["the ground state of a slab in VASP, in PBEsol and then r²SCAN and then HSE06, with its answer to a field (116 atoms): 2,647 s on 16 vCPUs (Intel Xeon).", "a core hole of a slab in VASP, in PBEsol and then r²SCAN and then HSE06, 5 runs (116 atoms): 1,535 to 2,663 s each on 16 vCPUs (AMD EPYC, Intel Xeon)."]}